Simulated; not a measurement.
{"formula": "CaHfO3", "space_group": "Pnma", "property": "relaxed structure and formation energy", "method": {"name": "r²SCAN", "program": "dft", "known_error": "On oxides and halides in our tests, it missed measured formation enthalpies by 0.07 eV per atom and volumes by 1% on average. Its competing phases and elements may have used any of our builds. Put on one zero, their energies agreed within 0.13 meV per atom in nine of ten, but about one magnetic run in fifty ended in another state."}, "notes": ["A learned potential took the relaxation's first steps, and DFT finished it. No distortion of lower symmetry was looked for, except any that an order of spins or orbitals brings, so the crystal may be unstable against one.", "The values with spin–orbit coupling rest on a further run, with no atom moved. All the others leave it out.", "The hull is built from a list of measured and predicted phases of these elements, in the same method. Most of those were relaxed by a learned potential and then loosely by DFT, which in a few left the potential's cell as it was.", "In our tests the cohesive energies of 22 transition metals missed by 0.4 eV per atom on average, and a compound carries its elements' errors in proportion.", "A label such as O1 counts that element's sites, in the structure's order.", "The formation energy is relative to fcc Ca, hcp Hf and O₂ molecules.", "The relaxed crystal is itself among the listed phases, one from the Materials Project.", "The gap in r²SCAN is typically 20 to 30% too narrow, by our tests."], "values": {"formation_energy_eV_per_atom": -3.654, "energy_above_hull_meV_per_atom": 0, "cohesive_energy_eV_per_atom": 7.05, "band_gap_eV": 5.04, "gap_is_direct": true, "least_direct_gap_eV": 5.04, "density_g_per_cm3": 6.98, "volume_Å3_per_atom": 12.69, "magnetic_order": "none", "formation_energy_with_spin_orbit_eV_per_atom": -3.652, "band_gap_with_spin_orbit_eV": 4.98, "least_direct_gap_with_spin_orbit_eV": 4.98, "dimensions_of_bonding": 3, "is_polar": false, "nearest_neighbours_Å": {"Hf–O": 2.08, "Ca–O": 2.33}, "neighbours": {"Ca": "8 O at 2.33 to 2.84 Å [1 more O at 3.32 Å]", "Hf": "6 O (4 at 2.08 and 2 at 2.09 Å) [HfO₆ octahedron]", "O1": "2 Hf at 2.09 Å (146° apart) and 2 Ca at 2.33 and 2.45 Å", "O2": "2 Hf at 2.08 Å (147° apart) and 3 Ca (1 at 2.36, 1 at 2.65 and 1 at 2.84 Å)"}, "shortest_distances_of_other_pairs_Å": {"Ca–Hf": 3.26, "Ca–Ca": 3.89, "Hf–Hf": 3.98}, "lowest_mixture_of_other_formulas": [{"formula": "Ca2HfO4", "space_group": "Pbam", "share_of_atoms": 0.583, "formation_energy_eV_per_atom": -3.527, "structure_is_from": "the Materials Project"}, {"formula": "Ca2Hf7O16", "space_group": "R-3", "share_of_atoms": 0.417, "formation_energy_eV_per_atom": -3.739, "structure_is_from": "the Materials Project"}], "energy_above_that_mixture_meV_per_atom": -38}, "measured": ["Measured: formation enthalpy -433 kcal/mol (298 K).", "Measured: formation enthalpy -3.687 eV/atom (298 K)."], "structure": {"cell": {"a": 5.734, "b": 7.969, "c": 5.555}, "sites": [["Ca", "4c", 0.0503, 0.25, 0.4869], ["Hf", "4a", 0, 0, 0], ["O", "4c", 0.4616, 0.25, 0.604], ["O", "8d", 0.2013, 0.555, 0.6987]], "relaxed_in": "r²SCAN", "before_relaxation": {"source": "a calculated one from the Materials Project", "space_group": "Pnma", "cell": {"a": 5.722, "b": 7.95, "c": 5.546}, "sites": [["Ca", "4c", 0.0503, 0.25, 0.4873], ["Hf", "4a", 0, 0, 0], ["O", "4c", 0.4636, 0.25, 0.6009], ["O", "8d", 0.2021, 0.5533, 0.6997]]}}, "notes_on_the_results": {"notes": ["Through its 8 O, Ca shares faces with 2 Hf, edges with 4 Ca and 4 Hf, and corners with 6 Ca and 2 Hf. Through its 6 O, Hf shares faces with 2 Ca, edges with 4 Ca, and corners with 2 Ca and 6 Hf (Hf–O–Hf 146 to 147°).", "Another structure of this formula, one built by analogy with a form of SrHfO₃, in space group Cmcm, lies 32 meV per atom above the crystal.", "No moments survive from a start with parallel spins.", "The band gap is direct, at Γ."]}, "run_times": {"relaxation_and_ground_state": ["r²SCAN single point, 3 runs (20 atoms): from 7 s (24 k-points) to 37 s (150 k-points) on 4 vCPUs, summing to 57 s.", "r²SCAN relaxation (20 atoms, 36 k-points, 4 steps): 16 s on 4 vCPUs (Intel Xeon).", "r²SCAN single point with band energies, 2 runs (20 atoms, 36 k-points): 19 s (bands at 70 k-points) and 47 s (bands at 9 k-points) on 4 vCPUs (AMD EPYC).", "r²SCAN+SOC single point with band energies (20 atoms, 24 k-points, bands at 12 k-points): 37 s on 4 vCPUs (Intel Xeon 6975P-C).", "Together these used 12 vCPU-minutes."]}}